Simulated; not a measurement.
{"formula": "LaFeO3", "space_group": "Pnma", "property": "a magnetic insulator's quasiparticle gap, and each spin's band edges", "method": {"name": "spin-polarised G₀W₀, starting from the crystal as relaxed in r²SCAN+U (U = 2.5 eV on Fe)", "program": "VASP 6.6.1", "settings": {"start": "HSE06"}, "as_run": ["G₀W₀ from HSE06, by VASP, on its structure and magnetic order from r²SCAN+U, with the screening's full dependence on frequency and without spin–orbit coupling or phonons. The d orbitals of Fe are filled as in the ground state, but neither HSE06 nor G₀W₀ has a U.", "The shifts are those of like states in PBEsol+U, at the edges' k-points and others near them in energy. They are found in a fixed potential, so any reordering of the d orbitals is left out."], "by_quantity": ["band gap, least direct gap: G₀W₀ from HSE06", "band gap: G₀W₀ from HSE06 with spin–orbit coupling"], "spin_orbit_shift_from": {"band gap": "PBEsol+U"}, "in_general": "One step of many-body perturbation theory corrects each spin's band edges, in the ground state's magnetic order. Multiplets and phonons are left out, as is spin–orbit coupling unless named. Against 15 magnets' measured, mostly optical gaps, G₀W₀ from r²SCAN missed by 0.35 eV on average. From HSE06 it was near for Mn²⁺, and otherwise 0.8–1.8 eV too wide. In one more, nearly gapless in r²SCAN, both were far too narrow. VASP calculates every self-energy. Our own scripts extrapolate its results in mesh and basis, carry the basis's effect from state to state by a fit, interpolate between k-points, and add spin–orbit shifts from r²SCAN+U, or else PBEsol+U.", "caveats": ["In tests on several magnets, a second GW code with other pseudopotentials gave gaps up to 0.6 eV wider or narrower, which the stated numerical error doesn't cover."]}, "notes": ["G₀W₀ from HSE06, by VASP, on its structure and magnetic order from r²SCAN+U, with the screening's full dependence on frequency and without spin–orbit coupling or phonons. The d orbitals of Fe are filled as in the ground state, but neither HSE06 nor G₀W₀ has a U."], "values": {"band_gap_by_G₀W₀_from_HSE06_in_eV": 4.27, "least_direct_gap_within_one_spin_by_G₀W₀_from_HSE06_in_eV": 4.3, "splitting_of_the_conduction_edge_between_the_spins_by_G₀W₀_from_HSE06_in_eV": 0, "splitting_of_the_valence_edge_between_the_spins_by_G₀W₀_from_HSE06_in_eV": 0, "edges_in_opposite_spins_by_G₀W₀_from_HSE06": false, "band_gap_of_the_HSE06_run_from_which_G₀W₀_starts_in_eV": 3.64, "margin_from_the_conduction_edge_up_to_the_lowest_empty_d_level_by_G₀W₀_from_HSE06_in_eV": 0, "band_gap_by_G₀W₀_from_HSE06_with_spin–orbit_coupling_in_eV": 4.26, "splitting_of_the_conduction_edge_between_the_spins_by_G₀W₀_from_HSE06_with_spin–orbit_coupling_in_eV": 0, "margin_from_the_conduction_edge_up_to_the_lowest_empty_d_level_by_G₀W₀_from_HSE06_with_spin–orbit_coupling_in_eV": 0}, "structure": {"cell": {"a": 5.588, "b": 7.869, "c": 5.557}, "sites": [["La", "4c", 0.0328, 0.25, 0.4928], ["Fe", "4a", 0, 0, 0], ["O", "4c", 0.4838, 0.25, 0.5769], ["O", "8d", 0.2154, 0.541, 0.716]], "relaxed_in": "r²SCAN+U (U = 2.5 eV on Fe)", "starting_structure": "a measured one from the Crystallography Open Database"}, "notes_on_the_results": {"notes": ["Band gap by G₀W₀: 4.27 eV, indirect, from the zone-boundary point k = (0, 0.5, 0.5) to Γ. The least direct gap is 4.30 eV, at the zone-boundary point k = (0, 0.5, 0.5). Other k-points, in another valley or along a flat band, lie so near an edge in energy that whether the gap is direct is too close to tell. Here k is in the reciprocal axes of the conventional cell.", "By their charge within the atoms' spheres, the states at the top are 64% O p and 18% Fe d, and those at the bottom 78% Fe d. In these runs HSE06's own gap is 3.64 eV. The electrons' permittivity ε∞, in the RPA on HSE06's orbitals, is 4.6 on the finest mesh, and 4.1 on the one before. The quasiparticles' weights Z are 0.77 at the top and 0.72 at the bottom.", "Convergence: meshes of 2 and 8 k-points, with the screening and the empty bands cut off at 100 eV, put the two edge states 4.45 eV apart. Extrapolating the mesh changes that by −0.01 eV, and extrapolating the basis by −0.17 eV. These steps are numerical, and only their sum is G₀W₀'s gap. The basis's effect was found by G₀W₀ from r²SCAN+U on a coarse mesh, with cutoffs of up to 340 eV, and carried to these states by a fit on their orbitals. The gap's numerical error is about ±0.17 eV, mostly from the basis.", "With spin–orbit coupling and the spins along c, the gap is 4.26 eV. The shifts are those of like states in PBEsol+U, at the edges' k-points and others near them in energy. They are found in a fixed potential, so any reordering of the d orbitals is left out. Self-consistent r²SCAN+U was tried first, but didn't finish, or didn't reach this state or find its like levels."], "on_the_method": {"caveats": ["The gap's numerical error is about ±0.17 eV, mostly from the basis."], "uncertainty_of_the_calculation": {"band gap": "0.17 eV"}}}, "run_times": {"this_calculation": ["VASP, G₀W₀@HSE06 quasiparticle energies with ground states in r²SCAN+U and HSE06 (20 atoms, 2 k-points, 640 bands, 100 eV screening cutoff, spin-polarised): 8.5 min on 16 vCPUs (Intel Xeon).", "VASP, G₀W₀@HSE06 quasiparticle energies with ground states in r²SCAN+U and HSE06 (20 atoms, 2×2×2 k-mesh, 640 bands, 100 eV screening cutoff, spin-polarised): 91 min on 32 vCPUs (Intel Xeon).", "VASP, G₀W₀@r²SCAN+U quasiparticle energies with their ground state (20 atoms, 2 k-points, 640 bands, 100 eV screening cutoff, spin-polarised): 5.2 min on 16 vCPUs (AMD EPYC).", "VASP, G₀W₀@r²SCAN+U quasiparticle energies with their ground state, 2 runs (20 atoms, 2 k-points, spin-polarised): 28 min (2,432 bands, 260 eV screening cutoff) and 2.1 h (3,584 bands, 340 eV screening cutoff) on 32 vCPUs.", "VASP, r²SCAN+U band energies with and without spin–orbit coupling, including their ground state, with its SCF unconverged (20 atoms, 2 k-points, spin-polarised): 38 min on 16 vCPUs (Intel Xeon).", "VASP, PBEsol+U band energies with and without spin–orbit coupling, including ground states in r²SCAN+U and PBEsol+U (20 atoms, 2 k-points, spin-polarised): 7.3 min on 16 vCPUs (Intel Xeon).", "Together these used 146 vCPU-hours."]}}